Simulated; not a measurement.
{"formula": "Li2Fe(SO4)2", "space_group": "P2_1/c", "property": "band gap", "method": {"name": "HSE06, without phonons or spin–orbit coupling", "program": "dft", "known_error": "In our tests on 44 magnetic insulators of 3d metals, HSE06 missed the measured gap, mostly an edge of absorption, by 0.7 eV on average, and was usually too wide."}, "notes": ["Excitations within a partly filled d shell can absorb light far below this gap.", "Coordinates of k are in the reciprocal axes of the conventional cell.", "The remaining notes are on the crystal's structure and ground state.", "r²SCAN+U can choose the wrong magnetic order, or give one to a crystal that really has none."], "structure": {"cell": {"a": 5.003, "b": 8.111, "c": 8.898, "beta": 121.82}, "sites": [["Li", "4e", 0.0076, 0.1327, 0.6029], ["Fe", "2a", 0, 0, 0], ["S", "4e", 0.3335, 0.6998, 0.2977], ["O", "4e", 0.1799, 0.5841, 0.1495], ["O", "4e", 0.1947, 0.6318, 0.7403], ["O", "4e", 0.2827, 0.6523, 0.4411], ["O", "4e", 0.3249, 0.205, 0.1329]], "relaxed_in": "r²SCAN+U (U = 2.5 eV on Fe)", "starting_structure": "a calculated one from the Materials Project"}, "values": {"band_gap_eV": 4.21, "gap_type": "indirect, but nearly direct", "valence_top_at": "zone-boundary point k = (0.5, 0, 0)", "conduction_bottom_at": "Γ", "least_direct_gap_eV": 4.22, "least_direct_gap_at": "Γ", "sizes_of_the_largest_moments_within_atomic_spheres_μB": {"Fe": 3.52}}, "measured": ["Measured: ordered moment 3.23 μB (for Fe, 1.85 K, neutron powder diffraction)."], "ground_state": {"method": "r²SCAN+U", "program": "dft", "energy_above_hull_meV_per_atom": 2, "band_gap_eV": 3.48, "magnetic_order": "antiferromagnetic"}, "run_times": {"this_property": ["HSE06 single point with band energies (26 atoms, 20 k-points, bands at 6 k-points, spin-polarised): 1.7 min on 16 vCPUs (AMD EPYC)."]}}